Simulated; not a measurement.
{"formula": "ZnNiF6", "space_group": "R-3", "property": "large polarons", "method": {"name": "r²SCAN+U (U = 2.4 eV on Ni), by Fröhlich's model and Feynman's solution of it, from the band masses, the Born charges and the vibrations at Γ", "program": "dft", "known_error": "In our tests on six simple semiconductors and halides, the electrons' coupling lay within 20% of the value that follows from measurements in five (listed by Devreese, arXiv:cond-mat/0004497) and was half of it in CuCl (whose measured phonon we took from memory), and holes, edges of d or f bands and compounds of Pb, Bi or Po weren't tested."}, "notes": ["Masses are in electron masses, at the polar phonons' energy from each band edge, and α is the Fröhlich coupling. The model leaves out short-range forces, which can trap a carrier whatever its α.", "Here k is in the reciprocal vectors of the cell that is given.", "The remaining notes are on the crystal's structure and ground state.", "In a compound of low-spin Fe, Co or Ni without moments, the gap in r²SCAN+U can be too wide as well as too narrow."], "structure": {"cell": {"a": 4.839, "c": 13.084}, "sites": [["Zn", "3a", 0, 0, 0], ["Ni", "3b", 0, 0, 0.5], ["F", "18f", 0.0175, 0.3087, 0.5788]], "relaxed_in": "r²SCAN+U (U = 2.4 eV on Ni)", "starting_structure": "a calculated one from the Materials Project"}, "values": {"electron_frohlich_coupling": 4.14, "electron_polaron_binding_meV": 198, "electron_polaron_mass_m_e": null, "hole_frohlich_coupling": 4.81, "hole_polaron_binding_meV": 232, "hole_polaron_mass_m_e": null, "mean_longitudinal_polar_phonon_meV": 45}, "ground_state": {"method": "r²SCAN+U", "program": "dft", "energy_above_hull_meV_per_atom": 0, "magnetic_order": "none"}, "notes_on_the_results": {"notes": ["ε∞ is 4.06 and ε₀ is 6.99, and 1/ε∞ − 1/ε₀, as a mean over directions, is 0.103. The longitudinal polar modes that screen most lie between 26 and 85 meV. One mean stands for them only roughly.", "Electrons, at the zone-boundary point k = (0, 0.5, 1): the conductivity mass is 4.1, and α uses ⟨√m⟩² = 5.0. Summed over the polar modes, α is 4.14, and with a mean phonon of 45 meV the length √(ħ/2mω) is 4.1 Å. The polaron is bound by 198 meV, and its mass is 13. With the band's anisotropy, the coupling adds to the polaron's mass, to first order, as α = 4.74 would in a round band. By direction and band, the masses run from about 2.8 to 14 or more, so one mass stands for them only roughly. So heavy a carrier, with so short a length, may really be a small polaron, which this model doesn't describe. The band is no ellipsoid, and by a rough estimate its warping could change the polaron's mass by over a fifth. So the polaron's mass counts as no value.", "Holes, at the zone-boundary point k = (0, 0.5, 1): the conductivity mass is 7.0, and α uses ⟨√m⟩² = 6.7. Summed over the polar modes, α is 4.81, and with a mean phonon of 45 meV the length √(ħ/2mω) is 3.6 Å. The polaron is bound by 232 meV, and its mass is 32. With the band's anisotropy, the coupling adds to the polaron's mass, to first order, as α = 5.86 would in a round band. By direction and band, the masses run from about 2.7 to 19 or more, so one mass stands for them only roughly. The polaron's mass counts as no value, since at so strong a coupling it rises steeply with any error in α, and the carrier may trap itself. Many carriers would lie further from the edge than the band was followed, so the conductivity mass and the polaron's mass are rough.", "Each band within 0.12 eV of an edge is calculated out to 0.4 Å⁻¹ from it, and interpolated smoothly between the calculated directions. The conductivity mass is from the carriers' mean squared speed in those bands, by Boltzmann's weights. Their kT is set to two fifths of the phonons' energy, so that a parabolic band's current would be carried at that energy.", "For the coupling and the range of masses, a band is taken as a parabola in each direction, which understates α and the polaron's mass where it flattens further out. Where it doesn't reach the phonons' energy, the parabola is fitted where it comes nearest to that, and is rough. In the coupling, a split-off band counts by its Boltzmann factor at 300 K, or is left out if it's over 0.04 eV away and flat in some direction. A polaron's mass is the conductivity mass times the factor that Feynman's whole solution gives for the ellipsoid that best fits its band."]}, "run_times": {"this_property": ["r²SCAN+U DFPT Γ-point phonons, permittivity and Born charges with their ground state (8 atoms, 196 k-points, further k-points of its own for the field's response): 22 s on 16 vCPUs (AMD EPYC).", "r²SCAN+U single point with band energies (8 atoms, 448 k-points, bands at 189 k-points): 15 s on 4 vCPUs (AMD EPYC).", "Together these used 6.9 vCPU-minutes."]}}